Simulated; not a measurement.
{"formula": "ZnVF6", "space_group": "P-1", "property": "electric field gradients and quadrupole couplings", "method": {"name": "r²SCAN+U (U = 1 eV on V)", "program": "dft", "known_error": "In our tests on 74 crystals, none a known magnet or with a U, 83 quadrupole couplings lay typically 10% from the measured ones, but small ones can be far off, and in four salts with nearly degenerate d orbitals Fe's Mössbauer splittings were mostly 1.6 to 3 times too large."}, "notes": ["The gradients are for atoms at rest. Vzz is the tensor's principal value of largest size. A coupling is the size of eQVzz/h, for the isotope's tabulated quadrupole moment Q (Stone, IAEA, INDC(NDS)-0833, 2021). A site's number counts its element's sites in the structure's order.", "The gradients are those of the magnetic state, whose order, uneven filling of the orbitals or slight distortion can give a site a gradient or an asymmetry that the structure's symmetry forbids. Where it makes a site's atoms differ, the largest is given. An NQR line leaves out the hyperfine field of that order, which would split it.", "The remaining notes are on the crystal's structure and ground state.", "In our tests on five chlorides and bromides, the gap in r²SCAN with a U was up to 1.5 eV too narrow. We have tested no fluoride, whose gap may be several eV too narrow.", "r²SCAN+U can choose the wrong magnetic order, or give one to a crystal that really has none.", "A U can give moments to a compound with one d electron that really has none, as it does the metal SrVO₃, and VO₂, whose ions really pair.", "With a U, an order of the d orbitals can distort a crystal far more than it really does."], "caution": "The crystal's structure or ground state is in some doubt; see the notes after the results.", "structure": {"cell": {"a": 5.01, "b": 5.016, "c": 5.332, "alpha": 62.79, "beta": 62.13, "gamma": 60.52}, "sites": [["Zn", "1a", 0, 0, 0], ["V", "1h", 0.5, 0.5, 0.5], ["F", "2i", 0.1365, 0.7385, 0.7426], ["F", "2i", 0.268, 0.6219, 0.2577], ["F", "2i", 0.3834, 0.1448, 0.7347]], "relaxed_in": "r²SCAN+U (U = 1 eV on V)", "starting_structure": "a calculated one from the Materials Project"}, "values": {"sites": {"Zn": {"Vzz_1e21_V_per_m2": -1.91, "asymmetry": 0.22, "isotope": "67Zn", "quadrupole_coupling_size_MHz": 5.62, "highest_NQR_line_MHz": 1.67}, "V": {"Vzz_1e21_V_per_m2": 11.0, "asymmetry": 0.14, "Vzz_axis": "at 44° to its shortest bond (to F)", "isotope": "51V", "quadrupole_coupling_size_MHz": 13.8, "highest_NQR_line_MHz": 2.95}, "F1": {"Vzz_1e21_V_per_m2": 11.0, "asymmetry": 0.2}, "F2": {"Vzz_1e21_V_per_m2": 10.2, "asymmetry": 0.33}, "F3": {"Vzz_1e21_V_per_m2": 10.3, "asymmetry": 0.21}}}, "ground_state": {"method": "r²SCAN+U", "program": "dft", "energy_above_hull_meV_per_atom": 0, "magnetic_order": "ferromagnetic", "kind_of_order_is_decided_in_this_method": false}, "notes_on_the_results": {"notes": ["By Löwdin's projections, V's d orbitals hold 2.89 electrons, and dxy + dx²−y² − (dxz + dyz)/2 − dz² is +0.67, with z along the axis of Vzz. These counts move charge from anions to cations, so they compare only between sites with like neighbours, and to about 0.03 electron. A positive imbalance makes Vzz more positive, but uneven p orbitals, which aren't counted, often outweigh it.", "The remaining notes are on the crystal's structure and ground state.", "The crystal's relaxation began in space group R-3 with 8 atoms in the primitive cell, and didn't keep that symmetry.", "The magnetic order is undecided, since the lowest states are too close to rank with confidence.", "The gap depends on the order: in r²SCAN+U and on the same k-points, another state, with opposed spins and no net moment, has a gap that is 0.06 eV wider.", "The electrons with a U may settle in several states, and this is the lowest that a search found in this cell."]}, "run_times": {"this_property": ["r²SCAN+U single point with electric field gradients (8 atoms, 448 k-points, spin-polarised): 23 s on 16 vCPUs (AMD EPYC).", "r²SCAN+U single point (8 atoms, 448 k-points, spin-polarised): 28 s on 16 vCPUs (AMD EPYC).", "Together these used 14 vCPU-minutes."]}}